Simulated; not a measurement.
{"formula": "AlOCl", "space_group": "Pmmn", "property": "an error bar on a formation energy", "method": {"name": "BEEF-vdW's ensemble, starting from the crystal as relaxed in r²SCAN+rVV10", "program": "VASP 6.6.1", "settings": {"compare": "elements"}, "run_in": "BEEF-vdW", "as_run": ["Energies in BEEF-vdW, by VASP. Each spread is one standard deviation over its ensemble of functionals, with the structures and densities held.", "The crystal was relaxed again in BEEF-vdW, and its volume grew by 7.8%."], "by_quantity": ["formation energy: BEEF-vdW, with its ensemble's spread"], "in_general": "The crystal, its elements and competing phases are relaxed in BEEF-vdW, a trained functional with an ensemble of variants (Wellendorff et al., 2012). Of our 124 nonmagnetic compounds, 65% had a measured enthalpy within one spread. BEEF-vdW's formation enthalpies were 0.18 eV per atom too shallow for insulators, 0.12 for carbides, nitrides and borides, and about right for intermetallics. The spread misses errors that all variants share, as in NiO. VASP gives the energies, their parts, forces and stresses, and ASE makes the ensemble's members from the parts. Our own scripts step the structures to their minima, take differences between phases, and work out the members' spread and shares."}, "notes": ["Energies in BEEF-vdW, by VASP. Each spread is one standard deviation over its ensemble of functionals, with the structures and densities held.", "It wasn't set against any competing phase."], "structure": {"origin_choice": 2, "cell": {"a": 3.142, "b": 3.612, "c": 7.787}, "sites": [["Al", "2a", 0.25, 0.25, 0.1056], ["O", "2b", 0.25, 0.75, 0.0496], ["Cl", "2b", 0.25, 0.75, 0.6797]], "relaxed_in": "r²SCAN+rVV10", "starting_structure": "a calculated one from the Materials Project"}, "values": {"formation_energy_in_BEEF-vdW_in_eV_per_atom": -2.414, "spread_of_the_formation_energy_over_BEEF-vdW's_ensemble_in_eV_per_atom": 0.29}, "notes_on_the_results": {"notes": ["The crystal was relaxed again in BEEF-vdW, and its volume grew by 7.8%.", "Formation energy: −2.414 eV per atom, with a spread of 0.290, from fcc Al (space group Fm-3m), O₂ molecules and Cl₂ molecules."], "on_the_method": {"uncertainty_of_the_calculation": {"formation energy": "0.29 eV per atom"}}}, "run_times": {"this_calculation": ["VASP, BEEF-vdW single point (6 atoms, 60 k-points, light settings): 12 s on 16 vCPUs (AMD EPYC).", "The learned potential PET-OMat, finite-difference Hessian to precondition DFT's relaxation, 2 runs (6 atoms): 7 to 10 s each on 4 vCPUs (AMD EPYC).", "VASP, BEEF-vdW relaxation, 2 runs (6 atoms): 63 s (60 k-points, 5 steps) and 64 s (210 k-points, 3 steps) on 16 vCPUs (AMD EPYC).", "VASP, BEEF-vdW single point with its error ensemble, 4 runs: from 16 s (1 atom, 19×19×19 k-mesh) to 4.4 min (2 atoms, 1 k-point, spin-polarised) on 16 vCPUs, summing to 7.7 min.", "Together these used 2.7 vCPU-hours."]}}